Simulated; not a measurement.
{"formula": "HfV2", "space_group": "Fd-3m", "property": "the elastic constants, and the bulk, shear and Young's moduli", "method": {"name": "small strains, starting from the crystal as relaxed in revTPSS", "program": "VASP 6.6.1", "run_in": "revTPSS", "as_run": ["VASP strained the relaxed crystal, in revTPSS."], "by_quantity": ["elastic constant C₁₁, elastic constant C₁₂, elastic constant C₁₃, elastic constant C₃₃, elastic constant C₄₄, elastic constant C₆₆: revTPSS; from a calculation that gave no moduli"], "in_general": "The cell is strained slightly along each independent direction, its atoms are relaxed, and the elastic constants are read from the stresses, in the ground state's own method and magnetic order. The moduli are Hill's means for a dense polycrystal at 0 K. They say how a perfect crystal gives at first, and nothing of when it yields or breaks. Our DFT code, VASP or ABINIT gives the forces and stresses, and our own scripts fit the constants to them. Outside our DFT code they also relax the atoms, and they correct VASP's stress for its cutoff."}, "notes": ["VASP strained the relaxed crystal, in revTPSS."], "caution": "Some of these results are doubtful; see the notes after them.", "values": {"bulk_modulus_in_GPa": null, "shear_modulus_in_GPa": null, "Young's_modulus_in_GPa": null}, "structure": {"origin_choice": 2, "cell": {"a": 7.243}, "sites": [["Hf", "8a", 0.125, 0.125, 0.125], ["V", "16d", 0.5, 0.5, 0.5]], "relaxed_in": "revTPSS", "starting_structure": "a measured one from the Crystallography Open Database"}, "notes_on_the_results": {"notes": ["Elastic constants in GPa (atoms relaxed under strains of about 2%): C₁₁ = 158, C₁₂ = 154, C₄₄ = 0.6.", "Hill's mean would give a bulk modulus of 155 GPa and a shear modulus of 1.0 GPa. Those may be far off, and don't count as results, since the strain ε₆ costs too little to tell whether the crystal is mechanically stable."]}, "run_times": {"this_calculation": ["The learned potential PET-OMat, finite-difference Hessian to precondition DFT's relaxation, 2 runs (6 atoms): 7 to 8 s each on 4 vCPUs (Intel Xeon).", "VASP, revTPSS relaxation in a fixed cell for the elastic constants, 2 runs (6 atoms, 13×13×13 k-mesh, 2 steps): 14 to 18 min each on 16 vCPUs (AMD EPYC).", "Together these used 8.4 vCPU-hours."]}}